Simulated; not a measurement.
{"formula": "Sr3Rh2Ge7", "space_group": "Cmmm", "property": "optical response and colour of a metal", "method": {"name": "r²SCAN", "program": "dft", "known_error": "In our tests on 21 metals, its reflectance near 633 nm missed the measured one by 4 percentage points in the median, but by 19 to 28 in copper, TiN and AuAl₂, and in an earlier test by 38 in VN."}, "notes": ["The spectrum is that of independent particles, without local fields or spin–orbit coupling. The free electrons' damping isn't calculated, but taken as 0.1 eV. The transitions between bands are smeared by 0.1 eV, and their lifetimes, which would smooth peaks and dips, are left out.", "A reflectance is a flat surface's at normal incidence, and the colour is that of its mirror reflection in daylight. They and ε are means over polarisations. The film is free-standing and has that mean ε, and the sunlight is AM1.5G. The sphere is far smaller than the wavelength, and a value for a range is a mean over photon energy.", "The lowest plasmon is taken as the first energy at which ε₁ rises through zero with an ε₂ under 2, or under 5 if that zero is sharp. The strongest peak of energy loss can lie far higher. Over 8 eV ε₁ often grazes zero, so the plasmon can be many eV wide, and another zero could have counted. Its energy hasn't been tested against measurement."], "structure": {"cell": {"a": 4.341, "b": 26.275, "c": 4.522}, "sites": [["Sr", "2a", 0, 0, 0], ["Sr", "4j", 0, 0.3177, 0.5], ["Rh", "4i", 0, 0.1276, 0], ["Ge", "2c", 0.5, 0, 0.5], ["Ge", "4i", 0, 0.2213, 0], ["Ge", "4i", 0, 0.4148, 0], ["Ge", "4j", 0, 0.0855, 0.5]], "relaxed_in": "r²SCAN", "starting_structure": "a calculated one from the Alexandria database"}, "values": {"unscreened_plasma_energy_of_free_electrons_eV": 3.97, "least_unscreened_plasma_energy_over_polarisations_eV": 2.13, "polarisation_of_plasmon_and_onset": "along a", "lowest_plasmon_eV": 13.66, "interband_onset_eV": null, "reflectance_percent": {"450 nm": 45, "550 nm": 52, "633 nm": 57, "650 nm": 59}, "permittivity_at_633_nm": {"ε1": -6.1, "ε2": 14}, "interband_ε2": {"0.5 eV": 79, "0.75 eV": 45, "1 eV": 37, "1.25 eV": 31, "1.5 eV": 24, "2 eV": 13, "3 eV": 11, "5 eV": 6.6}, "plasmonic_quality_−ε1/ε2_at_633_nm": 0.45, "colour_CIELAB": {"L*": 77, "a*": 1, "b*": 5, "C*": 5}, "sunlight_absorbed_by_an_opaque_piece_percent": 38, "daylight_through_a_10_nm_film_percent": 32, "width_of_hyperbolic_range_eV": 0.0, "absorption_of_a_small_sphere_in_water_um2_per_um3": {"400 to 700 nm": 21, "700 to 1350 nm": 5.4}, "mean_interband_ε2_from_800_to_2500_nm": 40}, "ground_state": {"method": "r²SCAN", "program": "dft", "energy_above_hull_meV_per_atom": 132, "magnetic_order": "none"}, "notes_on_the_results": {"notes": ["The free electrons' plasma energy is 3.97 eV (4.7 along a, 2.1 along b and 4.6 along c). The plasmon is given for light polarised along a, where the crystal conducts best. That polarisation's ε₁ first rises through zero at 2.23 eV, but with an ε₂ of 12 that is too damped to count as a plasmon. The lowest zero that is sharp, or has little loss, is the plasmon at 13.66 eV.", "For light polarised along a, the ε₂ of the transitions between bands is already over 1 at 0.3 eV, the lowest energy that is looked at, so no onset is given. A clear window, in which it stays under 1 just above the plasmon, is looked for only where the plasmon lies under 5 eV.", "At 633 nm, by axis, ε is −5.4 + 11i along a, −11 + 18i along b and −2.2 + 12i along c. Depending on the polarisation, it reflects 56% along a, 66% along b and 49% along c, a contrast of 17 points.", "The absorption of a small sphere of it in water has no strong, clear peak between 0.5 and 5 eV, but rises to 72 μm² per μm³ by 5 eV. The sphere's plasmon needs ε₁ near −3.5 and a small ε₂.", "From 0.3 eV, the lowest energy that is looked at, to 1.18 eV, ε₁ is negative for one polarisation and positive for another, and that is the widest of several such stretches. But to count as hyperbolic it has to be larger in size than ε₂ in both, and no such range is 0.05 eV wide. Within that stretch it comes nearest at 0.84 eV, where ε is −35 + 42i along a, 12 + 56i along b and −33 + 32i along c."]}, "run_times": {"this_property": ["r²SCAN single point with independent-particle optics (12 atoms, 240 k-points, 183 bands, k·p interpolation between the k-points): 5.8 min on 4 vCPUs (Intel Xeon)."]}}